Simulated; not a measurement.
{"formula": "Y4SbSe2", "space_group": "Cmcm", "property": "optical response and colour of a metal", "method": {"name": "r²SCAN+rVV10", "program": "dft", "known_error": "In our tests on 21 metals, its reflectance near 633 nm missed the measured one by 4 percentage points in the median, but by 19 to 28 in copper, TiN and AuAl₂, and in an earlier test by 38 in VN."}, "notes": ["The spectrum is that of independent particles, without local fields or spin–orbit coupling. The free electrons' damping isn't calculated, but taken as 0.1 eV. The transitions between bands are smeared by 0.1 eV, and their lifetimes, which would smooth peaks and dips, are left out.", "A reflectance is a flat surface's at normal incidence, and the colour is that of its mirror reflection in daylight. They and ε are means over polarisations. The film is free-standing and has that mean ε, and the sunlight is AM1.5G. The sphere is far smaller than the wavelength, and a value for a range is a mean over photon energy. The dip is the lowest clear local minimum from 390 to 750 nm, and its place is only rough.", "The lowest plasmon is taken as the first energy at which ε₁ rises through zero with an ε₂ under 2, or under 5 if that zero is sharp. The strongest peak of energy loss can lie far higher. Over 8 eV ε₁ often grazes zero, so the plasmon can be many eV wide, and another zero could have counted. Its energy hasn't been tested against measurement."], "values": {"unscreened_plasma_energy_of_free_electrons_eV": 2.14, "least_unscreened_plasma_energy_over_polarisations_eV": 2.0, "polarisation_of_plasmon_and_onset": "along a", "lowest_plasmon_eV": 15.02, "interband_onset_eV": null, "reflectance_percent": {"450 nm": 30, "550 nm": 38, "633 nm": 45, "650 nm": 46}, "permittivity_at_633_nm": {"ε1": -0.44, "ε2": 11}, "dip_in_reflectance": {"wavelength_nm": 430, "reflectance_percent": 27}, "interband_ε2": {"0.5 eV": 58, "0.75 eV": 39, "1 eV": 25, "1.25 eV": 17, "1.5 eV": 13, "2 eV": 10, "3 eV": 6.7, "5 eV": 7.5}, "plasmonic_quality_−ε1/ε2_at_633_nm": 0.04, "colour_CIELAB": {"L*": 69, "a*": 0, "b*": 11, "C*": 11}, "sunlight_absorbed_by_an_opaque_piece_percent": 52, "daylight_through_a_10_nm_film_percent": 43, "width_of_hyperbolic_range_eV": 0.0, "absorption_of_a_small_sphere_in_water_um2_per_um3": {"400 to 700 nm": 23, "700 to 1350 nm": 9.2}, "mean_interband_ε2_from_800_to_2500_nm": 28}, "structure": {"cell": {"a": 4.108, "b": 13.184, "c": 13.662}, "sites": [["Y", "4a", 0, 0, 0], ["Y", "4c", 0, 0.4352, 0.25], ["Y", "8f", 0, 0.2716, 0.6219], ["Sb", "4c", 0, 0.1053, 0.25], ["Se", "8f", 0, 0.3641, 0.0601]], "relaxed_in": "r²SCAN+rVV10", "starting_structure": "a calculated one from the Alexandria database"}, "ground_state": {"method": "r²SCAN+rVV10", "program": "dft", "energy_above_hull_meV_per_atom": 30, "magnetic_order": "none"}, "notes_on_the_results": {"notes": ["The free electrons' plasma energy is 2.14 eV (2.3 along a, 2.1 along b and 2.0 along c). The plasmon is given for light polarised along a, where the crystal conducts best. That polarisation's ε₁ first rises through zero at 0.29 eV, but with an ε₂ of 81 that is too damped to count as a plasmon. The lowest zero that is sharp, or has little loss, is the plasmon at 15.02 eV.", "Up to 8 eV, the mean ε₂ of the transitions between bands has a local peak of 7.7 at 3.9 eV. For light polarised along a, the ε₂ of the transitions between bands is already over 1 at 0.3 eV, the lowest energy that is looked at, so no onset is given. A clear window, in which it stays under 1 just above the plasmon, is looked for only where the plasmon lies under 5 eV.", "At 633 nm, by axis, ε is −0.96 + 9.0i along a, −1.6 + 11i along b and 1.3 + 13i along c. Depending on the polarisation, it reflects 43% along a, 47% along b and 45% along c, a contrast of 4 points.", "Between 0.5 and 5 eV, a small sphere of it in water absorbs with its most prominent peak at 2.65 eV, where its cross-section for each volume is 30 μm² per μm³ and ε is 0.05 + 7.4i for the polarisation that absorbs most. By 5 eV that cross-section has risen further, to 48. The sphere's plasmon needs ε₁ near −3.5 and a small ε₂.", "From 4.99 eV to 6.26 eV, ε₁ is negative for one polarisation and positive for another, and that is the widest of several such stretches. But to count as hyperbolic it has to be larger in size than ε₂ in both, and no such range is 0.05 eV wide. Within that stretch it comes nearest at 5.28 eV, where ε is 2.9 + 6.9i along a, 0.29 + 6.3i along b and −1.7 + 6.2i along c."]}, "run_times": {"this_property": ["r²SCAN+rVV10 single point with independent-particle optics (14 atoms, 192 k-points, 234 bands, k·p interpolation between the k-points): 2.2 min on 16 vCPUs (Intel Xeon)."]}}